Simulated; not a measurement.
{"formula": "CH3Br", "space_group": "Cmc2_1", "property": "electric field gradients and quadrupole couplings", "method": {"name": "r²SCAN+rVV10", "program": "dft", "known_error": "In our tests on 74 crystals, 83 quadrupole couplings of various elements lay typically 10% from the measured ones, and within 25% four times in five, though small ones can be far off."}, "notes": ["The gradients are for atoms at rest. Vzz is the tensor's principal value of largest size. A coupling is the size of eQVzz/h, for the isotope's tabulated quadrupole moment Q (Stone, IAEA, INDC(NDS)-0833, 2021). A site's number counts its element's sites in the structure's order.", "Our tests had no ²H. Where water or a CH₃, NH₃ or NH₄ group turns, a measured coupling is an average, and can be far smaller.", "The remaining notes are on the crystal's structure and ground state.", "In a crystal of molecules, the gap in r²SCAN+rVV10 was typically 35 to 45% narrower than by G₀W₀ in our tests."], "structure": {"cell": {"a": 6.455, "b": 5.179, "c": 7.584}, "sites": [["C", "4a", 0, 0.1141, 0], ["H", "4a", 0, 0.0712, 0.4333], ["H", "8b", 0.1397, 0.1416, 0.0775], ["Br", "4a", 0, 0.3806, 0.817]], "relaxed_in": "r²SCAN+rVV10", "starting_structure": "a calculated one from the Materials Project"}, "values": {"sites": {"C": {"Vzz_1e21_V_per_m2": 5.02, "asymmetry": 0.0}, "H1": {"Vzz_1e21_V_per_m2": 2.82, "asymmetry": 0.05, "isotope": "2H", "quadrupole_coupling_size_MHz": 0.195, "highest_NQR_line_MHz": 0.149}, "H2": {"Vzz_1e21_V_per_m2": 2.79, "asymmetry": 0.05, "isotope": "2H", "quadrupole_coupling_size_MHz": 0.193, "highest_NQR_line_MHz": 0.147}, "Br": {"Vzz_1e21_V_per_m2": 71.6, "asymmetry": 0.01, "Vzz_axis": "towards a neighbouring C", "isotope": "79Br", "quadrupole_coupling_size_MHz": 534, "highest_NQR_line_MHz": 267}}}, "ground_state": {"method": "r²SCAN+rVV10", "program": "dft", "energy_above_hull_meV_per_atom": 44, "magnetic_order": "none"}, "notes_on_the_results": {"notes": ["Among the atoms of Br, Vzz lies along 2 different directions.", "By Löwdin's projections, Br's p orbital along the axis of Vzz holds 1.24 electrons, and the two across it 1.96 each on average. These counts move charge from anions to cations, so they compare only between sites with like neighbours, and to about 0.03 electron. In our tests such counts followed large changes of a gradient, but not always those of about 10%."]}, "run_times": {"this_property": ["r²SCAN+rVV10 single point with electric field gradients (10 atoms, 294 k-points): 10 s on 4 vCPUs (AMD EPYC).", "r²SCAN+rVV10 single point (10 atoms, 294 k-points): 17 s on 4 vCPUs (Intel Xeon).", "Together these used 1.8 vCPU-minutes."]}}